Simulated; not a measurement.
{"formula": "WS2", "space_group": "P6_3/mmc", "property": "phonon-limited carrier mobility", "of": {"carriers": "electrons"}, "method": {"name": "Iterated Boltzmann equation with all phonons and electron–phonon matrix elements in PBEsol at the structure given, dipoles and quadrupoles included, on bands that our own script fitted to HSE06's, with spin–orbit coupling in the bands but not in the permittivities", "program": "ABINIT 10.8.3, and our DFT code for HSE06's bands", "known_error": "It leaves out defects, dopants and two-phonon scattering, and in our tests on ten mobilities it gave 0.7 to 3.2 times the measured value, and typically 1.7 times."}, "notes": ["Values without an axis are means over directions.", "The phonon that bends the layers is hard to interpolate, and our own script may have corrected it, which moved that phonon by 15 to 27% in two tests.", "The acoustic phonons' share is that of the resistivity's mean over directions, on the coarser mesh of wavevectors.", "The remaining notes are on the crystal's structure and ground state.", "The gap in r²SCAN+rVV10 is typically 20 to 30% too narrow, by our tests."], "caution": "Some of these results are doubtful; see the notes after them.", "values": {"drift_mobility_300K_cm2_per_V_s": 200, "drift_mobility_by_axis_300K_cm2_per_V_s": {"a": 200, "c": 200}, "weighted_mobility_300K_cm2_per_V_s": 470, "diffusion_coefficient_300K_cm2_per_s": 5.2, "momentum_relaxation_time_300K_fs": 63, "acoustic_branches_share_of_resistance_to_nearest_5_percent": 25, "conductivity_mass_300K_in_electron_masses": 0.56, "density_of_states_mass_of_all_valleys_300K_in_electron_masses": 1.8, "effective_density_of_states_300K_1e19_per_cm3": 6.1, "modelled_seebeck_coefficient_at_1e18_per_cm3_300K_microvolt_per_K": -500, "modelled_highest_power_factor_300K_microwatt_per_cm_K2": 39, "electronic_permittivity": 10.1, "static_permittivity": 10.1}, "structure": {"cell": {"a": 3.17, "c": 12.492}, "sites": [["W", "2c", "1/3", "2/3", 0.25], ["S", "4f", "1/3", "2/3", 0.6249]], "relaxed_in": "r²SCAN+rVV10", "starting_structure": "a measured one from the Crystallography Open Database"}, "ground_state": {"method": "r²SCAN+rVV10", "program": "our DFT code", "energy_above_hull_meV_per_atom": 0, "magnetic_order": "none"}, "notes_on_the_results": {"notes": ["The electrons lie in six valleys near k = (0.18, 0.18, 0) in the cell's reciprocal vectors. The band's next minimum is 0.11 eV further from the gap, in two valleys at K. The valleys' places and number are PBEsol's. HSE06 can misplace one valley against another by 0.1 eV, which could change the mobility severalfold.", "The permittivities are PBEsol's, with its gap widened by 0.57 eV, as much as HSE06 widens it between PBEsol's edges. The atoms' motion adds next to nothing to the permittivity, so the optical phonons set up almost no electric field.", "The Seebeck coefficient and the power factor are from a model with these carriers alone, in which the conductivity is a power of the energy, fitted to the Boltzmann equation's solution. The power factor is the highest within the doping that the model covers, at about 4 × 10¹⁹ per cm³. The model leaves out scattering by dopants, screening by their carriers, and phonon drag. In our tests on 19 samples of seven crystals, within the doping that it covers, the model gave 0.3 to 1.4 times the measured Seebeck coefficients, and typically 0.8 times. It gave 1.2 to 6 times four measured power factors.", "With PBEsol's own bands (conductivity mass 0.59 mₑ) and electronic permittivity (11.3), the mobility would be about the same. With a third as many wavevectors for the carriers, the mobility is 10% higher, so a finer mesh would probably lower it further.", "A first run, on a mesh of 56×56×10 wavevectors for the carriers, gave 210 cm²/(V s). Since a third as many changed that by over 25% in at least one direction, a second run was made on 78×78×16, and the other numbers here are from that.", "The mobility across the layers, which are taken as perfectly stacked, may be far too high. In the one crystal that we tested, the electrons' came out at five to seven times the measured one."]}, "run_times": {"this_property": ["ABINIT, PBEsol search for band valleys with its ground state (6 atoms, bands with spin–orbit coupling): 7.8 min on 32 vCPUs (Intel Xeon).", "ABINIT, PBEsol DFPT electron–phonon coupling with its ground state and iterative Boltzmann mobilities, 2 runs (6 atoms, 50-point q-mesh, bands with spin–orbit coupling): 35 min (k-meshes up to 56×56×10 near the band edge) and 4.8 h (k-meshes up to 78×78×16 near the band edge) on 60 vCPUs."]}}